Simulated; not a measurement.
{"formula": "K3SbO4", "space_group": "P2/c", "property": "elastic stiffness", "method": {"name": "r²SCAN, from the stresses under strains of about 1% with the atoms relaxed, at 0 K", "program": "dft", "known_error": "In our tests of r²SCAN on semiconductors and insulators without moments, the bulk modulus was typically 6% from the measured one (167 crystals), and the shear modulus 4%, mostly too high (57)."}, "notes": ["The constants are the independent ones, in Voigt's notation, with x along a and y in the plane of a and b.", "The first three moduli are a polycrystal's, as Hill's means of Reuss's and Voigt's bounds, and they give the sound speeds and the Debye temperature. The hydrostatic bulk modulus is a single crystal's, in the limit of zero pressure. The minimum conductivity is Cahill's estimate of what vibrations alone would carry in the same solid fully disordered, at high temperature, and isn't the crystal's.", "An elastically stable crystal can still have unstable vibrations.", "The values leave out spin–orbit coupling.", "The remaining notes are on the crystal's structure and ground state.", "A real form can lie above another if it is made at high pressure or temperature. DFT can also misrank two forms, as r²SCAN puts rutile above anatase, and hcp Co above bcc.", "The gap in r²SCAN is typically 20 to 30% too narrow, by our tests."], "caution": "Some of these results are doubtful; see the notes after them.", "structure": {"cell": {"a": 6.543, "b": 7.357, "c": 5.671, "beta": 108.36}, "sites": [["K", "2e", 0, 0.1058, 0.25], ["K", "2e", 0, 0.6173, 0.25], ["K", "2f", 0.5, 0.3904, 0.25], ["Sb", "2f", 0.5, 0.8863, 0.25], ["O", "4g", 0.2914, 0.2958, 0.5705], ["O", "4g", 0.3322, 0.0877, 0.0071]], "relaxed_in": "r²SCAN", "starting_structure": "a calculated one from the Materials Project"}, "values": {"bulk_modulus_GPa": 55.8, "shear_modulus_GPa": 21.4, "young_modulus_GPa": 57.0, "poisson_ratio": 0.33, "elastically_stable": true, "elastic_constants_GPa": {"C11": 116, "C12": 15.2, "C13": 38.3, "C22": 99.5, "C23": 35.9, "C33": 113, "C44": 27.2, "C55": 41.9, "C66": 11.1, "C15": 14.2, "C25": -10.7, "C35": -9.0, "C46": -14.2}, "density_g_per_cm3": 3.88, "hydrostatic_bulk_modulus_GPa": 55.2, "bulk_modulus_bounds_GPa": [55.2, 56.4], "shear_modulus_bounds_GPa": [10.8, 32.0], "universal_anisotropy_index": 9.8, "bulk_over_shear_modulus": 2.61, "young_moduli_along_x_y_z_GPa": [95.5, 86.2, 88.4], "linear_compressibilities_along_x_y_z_per_TPa": [6.05, 7.62, 4.44], "longitudinal_sound_speed_km_per_s": 4.66, "transverse_sound_speed_km_per_s": 2.35, "mean_sound_speed_km_per_s": 2.63, "debye_temperature_K": 310, "minimum_lattice_thermal_conductivity_W_per_m_K": 0.81}, "ground_state": {"method": "r²SCAN", "program": "dft", "energy_above_hull_meV_per_atom": 37, "magnetic_order": "none"}, "notes_on_the_results": {"notes": ["The crystal is so anisotropic that its polycrystal's shear modulus, and what follows from that, is only a rough guide.", "The remaining notes are on the crystal's structure and ground state.", "The crystal lies 37 meV per atom above another structure of this formula, one built by analogy with a form of K₃BiO₄, in space group P-1."]}, "run_times": {"this_property": ["r²SCAN relaxation in a fixed cell for the elastic constants, 9 runs (16 atoms, 72 k-points): from 11 s (1 step) to 23 s (5 steps) on 16 vCPUs (AMD EPYC), summing to 2.4 min."]}}